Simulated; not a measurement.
{"formula": "BaIrAs", "space_group": "P2_13", "property": "relaxed structure and formation energy", "method": {"name": "r²SCAN+rVV10", "program": "our DFT code"}, "notes": ["A learned potential took the relaxation's first steps, and DFT finished it. No distortion of lower symmetry was looked for, except any that an order of spins or orbitals brings, so the crystal may be unstable against one.", "The values with spin–orbit coupling rest on a further run, with no atom moved. All the others leave it out. In our tests on six compounds, our DFT code and VASP differed by 0.01 eV per atom on average in the coupling's effect on the formation energy.", "The hull is built from a list of measured and predicted phases of these elements, in the same method. Most of those were relaxed by a learned potential and then loosely by DFT, which in a few left the potential's cell as it was.", "In our tests the cohesive energies of 22 transition metals missed by 0.4 eV per atom on average, and a compound carries its elements' errors in proportion.", "The states at the Fermi level are averaged over about 0.1 eV.", "The formation energy is relative to bcc Ba, fcc Ir and grey As.", "Our list of phases has no other structure of this formula, so none was compared."], "values": {"formation_energy_eV_per_atom": -0.913, "energy_above_hull_meV_per_atom": 0, "cohesive_energy_eV_per_atom": 5.21, "band_gap_eV": 0.0, "states_at_fermi_level_per_eV_per_atom": 0.26, "unenhanced_sommerfeld_coefficient_mJ_per_K2_per_mol_of_atoms": 0.61, "density_g_per_cm3": 9.07, "volume_Å3_per_atom": 24.69, "magnetic_order": "none", "formation_energy_with_spin_orbit_eV_per_atom": -0.895, "band_gap_with_spin_orbit_eV": 0.0, "states_at_fermi_level_with_spin_orbit_per_eV_per_atom": 0.27, "dimensions_of_bonding": 3, "is_polar": false, "nearest_neighbours_Å": {"Ir–As": 2.39, "Ba–Ir": 3.16}, "neighbours": {"Ba": "4 Ir (1 at 3.16 and 3 at 3.43 Å), 7 As (1 at 3.35, 3 at 3.48 and 3 at 3.76 Å) and 6 Ba at 4.09 Å [3 more Ir at 3.91 Å]", "Ir": "3 As at 2.39 Å and 4 Ba (1 at 3.16 and 3 at 3.43 Å) [IrAs₃ trigonal plane]", "As": "3 Ir at 2.39 Å and 4 Ba (1 at 3.35 and 3 at 3.48 Å)"}, "lowest_mixture_of_other_formulas": [{"formula": "Ba5As4", "space_group": "Cmce", "share_of_atoms": 0.5, "formation_energy_eV_per_atom": -1.375, "structure_is_by_analogy": true}, {"formula": "BaIr2As2", "space_group": "I4/mmm", "share_of_atoms": 0.278, "formation_energy_eV_per_atom": -0.747, "structure_is_by_analogy": true}, {"formula": "Ir", "share_of_atoms": 0.222}], "energy_above_that_mixture_meV_per_atom": -18}, "structure": {"cell": {"a": 6.666}, "sites": [["Ba", "4a", 0.1166, 0.1166, 0.1166], ["Ir", "4a", 0.8433, 0.8433, 0.8433], ["As", "4a", 0.4067, 0.4067, 0.4067]], "relaxed_in": "r²SCAN+rVV10", "before_relaxation": {"source": "a calculated one, made by putting other elements into a structure from the Materials Project or the Crystallography Open Database and relaxing it with the learned potential PET-OMat", "space_group": "P2_13", "cell": {"a": 6.767}, "sites": [["Ba", "4a", 0.1135, 0.1135, 0.1135], ["Ir", "4a", 0.8438, 0.8438, 0.8438], ["As", "4a", 0.4047, 0.4047, 0.4047]]}}, "notes_on_the_results": {"notes": ["Through its 7 As, Ba shares faces with 6 Ba and 1 Ir, edges with 6 Ba and 6 Ir, and corners with 12 Ba and 6 Ir. Through its 3 As, Ir shares a face with 1 Ba, edges with 6 Ba, and corners with 6 Ba and 6 Ir (Ir–As–Ir 119°).", "The relaxed crystal is itself among the listed phases, one built by analogy with a form of BaIrP.", "No lower state came from starting with parallel spins.", "It has no gap, as the valence and conduction bands overlap, by at least 0.69 eV.", "With spin–orbit coupling it has no gap, as the valence and conduction bands overlap by at least 0.71 eV. Without it there is none, as they overlap by at least 0.69 eV. The two overlaps come from different k-points, so a change in them needn't all be the coupling's."], "on_the_method": {"known_error": "On compounds with a large volume per atom in our tests, it missed measured formation enthalpies by 0.06 eV per atom and volumes by 1.7% on average. Its competing phases and elements may have used any of our builds. Put on one zero, their energies agreed within 0.13 meV per atom in nine of ten, but about one magnetic run in fifty ended in another state."}}, "run_times": {"relaxation_and_ground_state": ["Our DFT code, r²SCAN+rVV10 single point, 4 runs (12 atoms): from 12 s (108 k-points, light settings) to 22 s (108 k-points, spin-polarised, light settings) on 4 vCPUs (AMD EPYC), summing to 75 s.", "Our DFT code, r²SCAN+rVV10 single point (12 atoms, 432 k-points): 9 s on 16 vCPUs (AMD EPYC).", "Our DFT code, r²SCAN+rVV10 relaxation (12 atoms, 128 k-points, 5 steps): 11 s on 16 vCPUs (AMD EPYC).", "Our DFT code, r²SCAN+rVV10 single point with band energies, 3 runs (12 atoms, 250 k-points): from 8 s (bands at 24 k-points) to 27 s (bands at 164 k-points) on 16 vCPUs (AMD EPYC), summing to 50 s.", "Our DFT code, r²SCAN+rVV10 single point with band energies (12 atoms, 250 k-points, bands at 10 k-points): 27 s on 4 vCPUs (AMD EPYC).", "Our DFT code, r²SCAN+rVV10 single point with density of states (12 atoms, 54 k-points, 432-point k-mesh for the density of states): 32 s on 4 vCPUs (AMD EPYC).", "Our DFT code, r²SCAN+rVV10+SOC single point with density of states (12 atoms, 54 k-points, 432-point k-mesh for the density of states): 25 s on 16 vCPUs (AMD EPYC).", "Our DFT code, r²SCAN+rVV10+SOC single point with band energies, 2 runs (12 atoms, 54 k-points, bands at 11 k-points): 11 to 14 s each on 16 vCPUs (AMD EPYC).", "Together these used 41 vCPU-minutes."]}}